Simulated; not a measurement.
{"formula": "Ba8Bi3PBr4", "space_group": "R-3m", "property": "electric field gradients and quadrupole couplings", "method": {"name": "r²SCAN+rVV10", "program": "dft", "known_error": "In our tests on 74 crystals, 83 quadrupole couplings of various elements lay typically 10% from the measured ones, and within 25% four times in five, though small ones can be far off."}, "notes": ["The gradients are for atoms at rest. Vzz is the tensor's principal value of largest size. A coupling is the size of eQVzz/h, for the isotope's tabulated quadrupole moment Q (Stone, IAEA, INDC(NDS)-0833, 2021, and for Bi arXiv:2503.19488). A site's number counts its element's sites in the structure's order. The gradients are calculated with harder PAW data than usual, which can change the gradients at elements other than Bi by about a tenth.", "Spin–orbit coupling is left out, which can move the gradients at and beside Bi. In our tests it moved some heavy elements' by next to nothing, and Bi's in Bi₂Se₃ by over half.", "The remaining notes are on the crystal's structure and ground state.", "The ground state's two gaps alone don't show whether spin–orbit coupling has inverted the bands.", "Without spin–orbit coupling, the gap in r²SCAN+rVV10 of a compound of Pb, Bi or Po can be far wider than the real one, as it is in PbTe and Bi₂Te₃.", "With spin–orbit coupling a gap in r²SCAN+rVV10 is usually too narrow, unless the bands are inverted, so it needn't be nearer the real one than the gap without."], "structure": {"cell": {"a": 9.923, "c": 23.128}, "sites": [["Ba", "6c", 0, 0, 0.2464], ["Ba", "18h", 0.1593, 0.8407, 0.5768], ["Bi", "9d", 0.5, 0, 0.5], ["P", "3b", 0, 0, 0.5], ["Br", "3a", 0, 0, 0], ["Br", "9e", 0.5, 0, 0]], "relaxed_in": "r²SCAN+rVV10", "starting_structure": "a calculated one from the Alexandria database"}, "values": {"sites": {"Ba1": {"Vzz_1e21_V_per_m2": 5.25, "asymmetry": 0.0, "isotope": "137Ba", "quadrupole_coupling_size_MHz": 29.9, "highest_NQR_line_MHz": 15.0}, "Ba2": {"Vzz_1e21_V_per_m2": 5.01, "asymmetry": 0.18, "isotope": "137Ba", "quadrupole_coupling_size_MHz": 28.6, "highest_NQR_line_MHz": 14.4}, "Bi": {"Vzz_1e21_V_per_m2": 12.4, "asymmetry": 0.3, "Vzz_axis": "along c", "isotope": "209Bi", "quadrupole_coupling_size_MHz": 126, "highest_NQR_line_MHz": 20.9}, "P": {"Vzz_1e21_V_per_m2": 1.53, "asymmetry": 0.0}, "Br1": {"Vzz_1e21_V_per_m2": -5.82, "asymmetry": 0.0, "isotope": "79Br", "quadrupole_coupling_size_MHz": 43.5, "highest_NQR_line_MHz": 21.7}, "Br2": {"Vzz_1e21_V_per_m2": -4.11, "asymmetry": 0.65, "isotope": "79Br", "quadrupole_coupling_size_MHz": 30.7, "highest_NQR_line_MHz": 16.4}}}, "ground_state": {"method": "r²SCAN+rVV10", "program": "dft", "energy_above_hull_meV_per_atom": 53, "magnetic_order": "none"}, "notes_on_the_results": {"notes": ["By Löwdin's projections, Bi's p orbital along the axis of Vzz holds 1.34 electrons, and the two across it 1.32 each on average. These counts move charge from anions to cations, so they compare only between sites with like neighbours, and to about 0.03 electron. In our tests an imbalance of under 0.2 electron followed the gradient poorly."]}, "run_times": {"this_property": ["r²SCAN+rVV10 single point with electric field gradients (16 atoms, 4×4×4 k-mesh, 800 eV cutoff): 32 s on 16 vCPUs (AMD EPYC).", "r²SCAN+rVV10 single point (16 atoms, 4×4×4 k-mesh): 63 s on 4 vCPUs (Intel Xeon).", "Together these used 13 vCPU-minutes."]}}